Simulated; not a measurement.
{"property": "segregation of a dopant, solute or vacancy to a planar fault", "host": "Cu", "host_structure": "fcc", "fault": "coherent twin boundary on (1 1 1)", "guest": "Y on a site of Cu", "series": ["Guests on sites of Cu at the coherent twin boundary on (1 1 1) in fcc Cu"], "definition": "A segregation energy is that of the cell with the guest at a site, less that with it at the reference, 8.3 Å from the fault's middle. A negative one means that the fault binds the guest.", "method": "r²SCAN, with plane waves and PAW, in a fixed periodic cell of 192 sites, in which the faults lie 17 Å apart and the guest 8.8 Å from its images. The learned potential PET-MAD, which knows no charge, relaxed 15 starts, with the guest or its neighbours pushed off each site. r²SCAN relaxed every atom, from each ideal site, keeping each start's symmetry. The plane waves faded out smoothly about a cutoff of 450 eV, with Gaussian smearing of 0.2 eV, and energies are taken to zero width. It was relaxed on 4×4×1 k-points, and its energy is on 7×7×2. The DFT code's search for lower electronic states ran on each final structure, on the coarser mesh, and included magnetic ones. PBEsol and RPBE repeated the main sites as single points on r²SCAN's structures, at 360 and 360 eV. The structures were scaled by 0.997 for PBEsol and 1.027 for RPBE, which brings the pure host to that functional's own volume. There is no spin–orbit coupling, and no vibration or temperature. Neighbours are listed out to 3.08 Å, or to 1.22 times the nearest one's distance if that is more.", "known_errors": "No segregation energy has been checked directly. The changes that they imply in an intrinsic fault's energy missed their check against four measured alloys of Cu and Ag, with 5 to 10% of solute: all fell, as measured, but the median error was 75% (8 mJ/m²), and the three of Cu fell too far. Wider or longer cells, or denser k-meshes, moved the energies of ten substitutional solutes in nonmagnetic elemental metals by 0.005 eV (5%) on average, and at most by 0.02. Larger cells weren't tried in compounds. A search with three times the starts and no symmetry changed one of 13 cases drawn at random, none of them an interstitial, by over 0.01 eV. That was Ni in TiN, by 0.06, which can leave its site in several directions. A metal's expansion is an estimate, corrected by the finer mesh's stress and a guessed stiffness, and can differ by 0.05 Å from its relaxed structure's.", "segregation_energy_on_the_site_nearest_the_fault's_middle_eV": {"r2SCAN": -0.035, "PBEsol": -0.031, "RPBE": -0.033}, "agreement": "The methods agree on the sign. They span 0.004, or 12% of their mean size.", "sites": [{"height_ang": 0.0, "segregation_energy_eV": {"r2SCAN": -0.035, "PBEsol": -0.031, "RPBE": -0.033}, "r2SCAN": {"without_the_guest": {"stacking": "hexagonal", "neighbours_ang": "12 Cu at 2.530", "bader_charge_e": 0.0}, "neighbours_ang": "6 Cu at 2.659, 6 Cu at 2.706", "move_off_the_site_ang": 0.0, "bader_charge_e": 1.52, "segregation_on_the_coarser_mesh_eV": -0.031}}, {"height_ang": -2.07, "segregation_energy_eV": {"r2SCAN": -0.033, "PBEsol": -0.032, "RPBE": -0.026}, "r2SCAN": {"without_the_guest": {"stacking": "cubic", "neighbours_ang": "9 Cu at 2.528, 3 Cu at 2.532", "bader_charge_e": 0.0}, "neighbours_ang": "6 Cu at 2.656, 3 Cu at 2.693, 3 Cu at 2.704", "move_off_the_site_ang": 0.01, "bader_charge_e": 1.51, "segregation_on_the_coarser_mesh_eV": -0.034}}, {"height_ang": -4.13, "segregation_energy_eV": {"r2SCAN": 0.012}, "r2SCAN": {"without_the_guest": {"stacking": "cubic", "neighbours_ang": "12 Cu at 2.528", "bader_charge_e": 0.0}, "neighbours_ang": "6 Cu at 2.656, 6 Cu at 2.698", "move_off_the_site_ang": 0.0, "bader_charge_e": 1.51, "segregation_on_the_coarser_mesh_eV": 0.009}}, {"height_ang": -6.2, "segregation_energy_eV": {"r2SCAN": 0.003}, "r2SCAN": {"without_the_guest": {"stacking": "cubic", "neighbours_ang": "12 Cu at 2.528", "bader_charge_e": 0.0}, "neighbours_ang": "6 Cu at 2.656, 6 Cu at 2.698", "move_off_the_site_ang": 0.0, "bader_charge_e": 1.51, "segregation_on_the_coarser_mesh_eV": 0.008}}, {"height_ang": -8.26, "role": "the reference", "stands_at_eV": 0.0, "r2SCAN": {"without_the_guest": {"stacking": "cubic", "neighbours_ang": "12 Cu at 2.528", "bader_charge_e": 0.0}, "neighbours_ang": "6 Cu at 2.656, 6 Cu at 2.699", "move_off_the_site_ang": 0.0, "bader_charge_e": 1.51}}], "change_in_the_fault's_energy_for_each_percent_of_those_sites_mJ_per_m2": {"about": "It's an estimate for dilute guests spread at random, with no segregation. One part sums the energies on the 5 atomic planes of Cu nearest the fault, and is uncertain by about 0.7, from the reference alone. The other is from the fault's own stress, as each per cent changes the lattice by +0.487%, taken as alike along all axes.", "r2SCAN": -1.4, "its_parts": {"from_the_sites": -2.2, "from_the_lattice": 0.8}}, "relaxation_volume_at_the_reference_from_the_cell's_pressure_r2SCAN_ang3": 16.7, "clean_fault_r2SCAN": {"energy_mJ_per_m2": 24.3, "expansion_along_the_normal_ang": 0.01, "volume_for_each_site_ang3": 11.43}, "perfect_crystal_r2SCAN": {"space_group": "Fm-3m (225)", "unstrained_cell_to_which_the_indices_refer": {"a_ang": 3.576, "b_ang": 3.576, "c_ang": 3.576, "alpha": 90.0, "beta": 90.0, "gamma": 90.0}, "bulk_modulus_at_fixed_shape_and_sites_GPa": 162}, "structures_r2SCAN": {"about": "The atoms are those nearest the guest, in Å from it, with z along the fault's normal.", "cell_ang": [[7.585, -4.379, 0.0], [0.0, 8.759, 0.0], [0.0, 0.0, 33.043]], "at_a_height_of_0.0_ang": ["Y 0.000 0.000 0.000", "Cu 1.365 2.281 0.000", "Cu 2.658 0.042 0.000", "Cu -1.293 -2.323 0.000", "Cu 1.293 -2.323 0.000", "Cu -2.658 0.042 0.000", "Cu -1.365 2.281 0.000", "Cu -1.334 0.770 -2.224", "Cu -1.334 0.770 2.224", "Cu 0.000 -1.541 -2.224", "Cu 0.000 -1.541 2.224", "Cu 1.334 0.770 -2.224", "Cu 1.334 0.770 2.224", "Cu -2.485 -1.435 -2.067", "Cu -2.485 -1.435 2.067", "Cu 2.485 -1.435 -2.067", "Cu 2.485 -1.435 2.067", "Cu 0.000 2.870 -2.067", "Cu 0.000 2.870 2.067", "Cu -3.759 -2.170 0.000", "Cu 0.000 4.340 0.000", "Cu 3.759 -2.170 0.000", "Cu -2.565 2.931 -2.103", "Cu -2.565 2.931 2.103", "Cu 1.256 -3.687 -2.103", "Cu 1.256 -3.687 2.103", "Cu -1.266 -0.731 -4.207", "Cu -1.266 -0.731 4.207", "Cu 0.000 1.462 -4.207", "Cu 0.000 1.462 4.207"], "at_the_reference": ["Y 0.000 0.000 0.000", "Cu 1.328 2.300 0.000", "Cu 2.656 0.000 0.000", "Cu -1.328 -2.300 0.000", "Cu 1.328 -2.300 0.000", "Cu -2.656 0.000 0.000", "Cu -1.328 2.300 0.000", "Cu 1.335 0.771 -2.215", "Cu -1.335 -0.771 2.215", "Cu 1.335 -0.771 2.215", "Cu 0.000 -1.541 -2.215", "Cu 0.000 1.541 2.215", "Cu -1.335 0.771 -2.215", "Cu 2.497 1.442 2.074", "Cu -2.497 -1.442 -2.074", "Cu 0.000 -2.884 2.074", "Cu 2.497 -1.442 -2.074", "Cu -2.497 1.442 2.074", "Cu 0.000 2.884 -2.074", "Cu 3.793 2.190 0.000", "Cu 0.000 4.379 0.000", "Cu 3.793 -2.190 0.000", "Cu 2.558 -2.931 2.097", "Cu 1.260 -3.681 -2.097", "Cu -1.260 3.681 2.097", "Cu -2.558 2.931 -2.097", "Cu 1.266 0.731 4.199", "Cu -1.266 -0.731 -4.199", "Cu 0.000 -1.462 4.199", "Cu 1.266 -0.731 -4.199"]}, "run_times": ["r²SCAN relaxation of the perfect crystal, in the DFT code (1 atoms): 12 s on 8 vCPUs (AMD EPYC).", "r²SCAN relaxation of a fault, with single points of it and of the perfect crystal, in the DFT code, in which at least one calculation stopped for want of memory (16 atoms): 551 s on 16 vCPUs (AMD EPYC).", "a search of a guest's sites and forms on the learned potential PET-MAD (192 atoms): 78 s on 16 vCPUs (AMD EPYC).", "r²SCAN runs of the wide cell without a guest, in the DFT code, 2 runs (192 atoms): 61 to 359 s each on 16 vCPUs (AMD EPYC).", "r²SCAN relaxation and single point of a guest at one site, in the DFT code, 5 runs (192 atoms): 1,333 to 2,201 s each on 16 vCPUs (AMD EPYC).", "PBEsol search for the perfect crystal's volume, in the DFT code (1 atoms): 4 s on 8 vCPUs (AMD EPYC).", "PBEsol single points on r²SCAN's structures, in the DFT code, 3 runs (192 atoms): 463 to 1,134 s each on 16 vCPUs (AMD EPYC).", "RPBE search for the perfect crystal's volume, in the DFT code (1 atoms): 6 s on 8 vCPUs (AMD EPYC).", "RPBE single points on r²SCAN's structures, in the DFT code, 3 runs (192 atoms): 442 to 1,074 s each on 16 vCPUs (AMD EPYC)."]}